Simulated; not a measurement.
{"material": "amorphous Ti₃₈Zr₂₈Y₂₁Lu₁₃ oxide", "family": "amorphous high-κ oxides", "design": {"base": "Ti", "second": "Zr", "second_percent": 28, "third": "Y", "third_percent": 21, "fourth": "Lu", "fourth_percent": 13, "nitrogen": 0}, "nominal_atomic_percent": {"Lu": 4.59, "O": 64.66, "Ti": 13.43, "Y": 7.42, "Zr": 9.89}, "method": "One cell of this glass, which learned potentials quenched from the melt and DFT then relaxed. One cell's values scatter about the glass's. Springs kept the hot anions from pairing. So fast a quench leaves more disorder than a real glass has, and the composition may really crystallise or unmix. VASP then calculated the cells in r²SCAN+rVV10 at one k-point, without spin. A cell counts as relaxed if no force is over 0.15 eV/Å. A learned potential proposes how the ions follow a strain or a field, and directions in which it slides are pinned. That can leave one cell's modulus a fifth too high. The moduli are Voigt's averages, an upper bound. Neighbours are counted within 1.32 times the cation's usual distance to its three nearest anions, and their means are over the cations. The mean bond length averages each kind of bond's median. The formation energy is from the elements' crystals and molecules, whose runs had their own cutoff and k-meshes, with no correction. The electrons' responses are plain r²SCAN's. The spectrum is of independent electrons on a finer mesh, with the empty bands raised by HSE06's shift. Tauc's line is fitted where α is 30,000 to 200,000 per cm, and no gap is given where it ends well below the cells' lowest transitions. The index is at 633 nm, from ε∞ in a finite field, with that spectrum's dispersion.", "check_against_measurements": {"summary": "Against measurements on dense films and bulk glasses of oxides and oxynitrides, this method's mean error, and its root-mean-square error in a change, were: density 1% low and 5% (45 cases); Young's modulus 18% low and 21% (29 cases); index 1% high and 3% (34 cases); dielectric constant κ 3% low and 37% (76 cases); Tauc gap 13% low and 23% (31 cases, and 1 with no value). Over amorphous materials of all sorts, they were 1% high and 2% for 50 bond lengths, and 1% high and 13% for 53 coordination numbers. No formation energy or thermal conductivity was compared.", "properties": {"density": {"bar": "met", "least_change_taken_as_resolved": "12%"}, "Young's modulus": {"bar": "missed, with an error in a change of 21% (23% among films), against a bar of 11% and 64% for predicting no change", "least_change_taken_as_resolved": "26%"}, "refractive index": {"bar": "missed, with an error in a change of 4.1% among films, against a bar of 3.5% and 19% for predicting no change", "least_change_taken_as_resolved": "7%"}, "dielectric constant κ": {"bar": "missed, with an error in a change of 37% (45% among films), against a bar of 15% and 90% for predicting no change", "least_change_taken_as_resolved": "57%"}, "Tauc gap": {"bar": "missed, with an error in a change of 23%, against a bar of 9% and 39% for predicting no change", "least_change_taken_as_resolved": "26%"}, "mean bond length": {"bar": "missed, with an error in a change of 2.7% among films, against a bar of 2% and 22% for predicting no change", "least_change_taken_as_resolved": "4%"}, "mean coordination number": {"bar": "missed, with an error in a change of 13% (15% among films), against a bar of 10% and 69% for predicting no change", "least_change_taken_as_resolved": "17%"}}}, "atoms_in_the_cell": {"Lu": 5, "O": 66, "Ti": 14, "Y": 7, "Zr": 10}, "density_g_per_cm3": 5.366, "youngs_modulus_gpa": 113.137, "mean_coordination": 5.944, "mean_bond_length_angstrom": 2.102, "formation_energy_ev_per_atom": -3.589, "bulk_modulus_gpa": 122.309, "shear_modulus_gpa": 42.032, "failures": [], "structure_from_the_learned_potential": {"cubic_cell_side_angstrom": 10.867, "positions_angstrom": {"Lu": [[9.446, 1.113, 7.723], [3.039, 6.655, 1.352], [3.996, 6.001, 4.975], [8.957, 3.036, 4.049], [5.544, 8.401, 3.162]], "O": [[6.572, 8.925, 9.919], [8.226, 8.256, 7.856], [1.251, 7.453, 4.718], [7.04, 9.927, 3.753], [1.158, 0.037, 9.482], [5.965, 7.062, 4.86], [7.545, 5.003, 5.741], [8.327, 7.512, 5.464], [3.654, 1.856, 9.849], [0.61, 1.962, 7.815], [6.11, 2.748, 9.731], [6.853, 2.104, 4.371], [10.528, 7.316, 6.892], [10.677, 5.725, 9.35], [5.826, 6.183, 2.396], [8.234, 0.273, 1.201], [1.707, 8.228, 1.973], [8.909, 3.321, 8.669], [5.821, 8.816, 7.227], [5.145, 2.744, 1.454], [0.439, 2.465, 4.413], [8.274, 0.158, 9.217], [3.814, 2.387, 6.901], [8.081, 10.484, 6.51], [8.931, 0.78, 3.97], [0.733, 7.918, 10.064], [2.052, 2.072, 1.248], [7.237, 5.329, 8.307], [2.113, 6.048, 7.739], [7.406, 4.167, 2.847], [3.64, 7.282, 3.366], [10.604, 0.145, 1.955], [5.739, 0.363, 8.877], [1.825, 3.536, 9.876], [3.538, 1.746, 4.154], [0.279, 4.383, 6.897], [4.029, 7.873, 9.037], [5.508, 0.02, 0.711], [1.769, 8.694, 7.662], [3.446, 4.588, 1.821], [3.496, 8.914, 5.518], [4.955, 4.256, 4.223], [2.042, 4.774, 4.777], [3.548, 10.332, 8.134], [0.853, 5.618, 1.461], [4.323, 4.183, 8.677], [4.684, 8.169, 0.886], [6.279, 2.747, 7.092], [9.888, 5.191, 4.109], [1.944, 10.325, 3.694], [3.352, 5.768, 10.348], [7.565, 8.019, 2.264], [8.174, 2.614, 0.328], [8.523, 5.836, 0.245], [2.929, 10.438, 0.418], [5.34, 0.39, 5.566], [2.055, 0.471, 6.065], [9.891, 8.411, 1.231], [10.676, 2.036, 10.414], [8.858, 2.549, 6.22], [4.727, 6.395, 6.986], [5.888, 4.972, 0.188], [4.321, 10.118, 3.314], [10.114, 2.992, 2.159], [10.632, 10.318, 6.863], [9.833, 9.25, 4.42]], "Ti": [[7.157, 9.669, 8.347], [7.322, 0.363, 4.912], [9.37, 8.806, 6.183], [0.798, 7.185, 8.336], [3.911, 8.757, 7.373], [5.655, 4.338, 2.408], [4.896, 2.055, 8.399], [3.638, 10.774, 4.907], [1.515, 10.52, 7.707], [1.773, 1.732, 10.342], [9.71, 1.66, 1.075], [3.747, 5.902, 8.563], [7.761, 3.813, 7.068], [2.243, 8.507, 3.698]], "Y": [[0.2, 0.296, 4.531], [0.848, 9.669, 0.589], [6.638, 7.153, 0.451], [1.338, 3.775, 2.654], [3.895, 0.929, 1.947], [1.762, 2.8, 6.091], [7.797, 6.184, 3.722]], "Zr": [[6.946, 1.001, 10.604], [7.584, 4.26, 10.145], [8.824, 9.715, 2.533], [5.127, 2.507, 5.271], [0.09, 3.769, 8.819], [6.825, 6.912, 6.798], [10.44, 6.624, 0.387], [4.48, 9.652, 10.286], [4.066, 3.827, 10.762], [0.34, 5.802, 5.42]]}}, "structure_relaxed_by_dft": {"cubic_cell_side_angstrom": 10.857, "positions_angstrom": {"Lu": [[9.462, 1.106, 7.749], [3.013, 6.634, 1.359], [3.985, 5.981, 4.988], [8.95, 3.041, 4.055], [5.525, 8.395, 3.155]], "O": [[6.561, 8.903, 9.895], [8.22, 8.249, 7.827], [1.214, 7.46, 4.7], [7.02, 9.931, 3.742], [1.144, 0.026, 9.468], [5.977, 7.052, 4.851], [7.537, 4.973, 5.721], [8.36, 7.464, 5.451], [3.649, 1.848, 9.821], [0.644, 1.963, 7.818], [6.105, 2.748, 9.717], [6.856, 2.105, 4.375], [10.526, 7.309, 6.901], [10.684, 5.723, 9.348], [5.803, 6.174, 2.386], [8.217, 0.278, 1.208], [1.691, 8.232, 1.961], [8.913, 3.318, 8.673], [5.82, 8.814, 7.211], [5.152, 2.727, 1.423], [0.437, 2.46, 4.407], [8.258, 0.154, 9.226], [3.813, 2.408, 6.891], [8.078, 10.486, 6.516], [8.92, 0.779, 3.967], [0.72, 7.925, 10.061], [2.054, 2.063, 1.246], [7.248, 5.329, 8.292], [2.128, 6.038, 7.715], [7.4, 4.159, 2.829], [3.613, 7.273, 3.38], [10.585, 0.156, 1.973], [5.737, 0.36, 8.86], [1.833, 3.541, 9.892], [3.524, 1.764, 4.15], [0.268, 4.385, 6.896], [4.048, 7.865, 9.029], [5.492, 0.009, 0.707], [1.779, 8.678, 7.654], [3.436, 4.557, 1.817], [3.498, 8.917, 5.513], [4.961, 4.254, 4.206], [2.034, 4.779, 4.78], [3.545, 10.317, 8.133], [0.856, 5.617, 1.467], [4.333, 4.176, 8.661], [4.668, 8.165, 0.891], [6.285, 2.734, 7.079], [9.875, 5.173, 4.109], [1.931, 10.323, 3.693], [3.341, 5.769, 10.327], [7.549, 8.013, 2.258], [8.165, 2.619, 0.337], [8.508, 5.832, 0.257], [2.911, 10.433, 0.409], [5.324, 0.398, 5.549], [2.053, 0.476, 6.058], [9.872, 8.413, 1.241], [10.669, 2.024, 10.403], [8.867, 2.534, 6.228], [4.743, 6.403, 6.985], [5.872, 4.97, 0.182], [4.297, 10.121, 3.305], [10.112, 2.997, 2.152], [10.629, 10.282, 6.869], [9.811, 9.246, 4.425]], "Ti": [[7.143, 9.669, 8.339], [7.319, 0.364, 4.916], [9.361, 8.787, 6.194], [0.812, 7.175, 8.343], [3.929, 8.747, 7.351], [5.653, 4.328, 2.38], [4.91, 2.06, 8.382], [3.622, 10.776, 4.895], [1.527, 10.506, 7.702], [1.78, 1.722, 10.332], [9.699, 1.664, 1.078], [3.758, 5.9, 8.556], [7.773, 3.803, 7.06], [2.217, 8.504, 3.685]], "Y": [[0.189, 0.293, 4.55], [0.832, 9.678, 0.592], [6.617, 7.143, 0.444], [1.349, 3.77, 2.659], [3.891, 0.928, 1.94], [1.767, 2.811, 6.076], [7.791, 6.181, 3.689]], "Zr": [[6.933, 1.002, 10.613], [7.577, 4.253, 10.138], [8.812, 9.712, 2.543], [5.125, 2.515, 5.261], [0.105, 3.773, 8.819], [6.839, 6.891, 6.777], [10.42, 6.627, 0.401], [4.461, 9.636, 10.269], [4.053, 3.817, 10.735], [0.321, 5.808, 5.423]]}}, "run_times": ["melt and quench on the learned potential PET-MAD-S 1.6 (with VASP's single points, to correct its pressure), 6 runs (99 to 102 atoms): 4,971 to 5,549 s each on 4 vCPUs (Intel Xeon).", "r²SCAN+rVV10 relaxation in VASP, 6 runs (99 to 102 atoms): 1,238 to 4,614 s each on 16 vCPUs (AMD EPYC).", "r²SCAN response to a field in VASP, 4 runs (99 to 102 atoms): 2,371 to 2,706 s each on 16 vCPUs (AMD EPYC, Intel Xeon).", "r²SCAN+rVV10 force constants in VASP, 4 runs (99 to 102 atoms): 771 to 901 s each on 16 vCPUs (AMD EPYC, Intel Xeon).", "r²SCAN+rVV10 elastic constants in VASP, 6 runs (99 to 102 atoms): 1,578 to 2,786 s each on 16 vCPUs (AMD EPYC).", "HSE06 levels in VASP, 4 runs (99 to 102 atoms): 352 to 600 s each on 16 vCPUs (AMD EPYC).", "r²SCAN optical spectrum in VASP, 4 runs (99 to 102 atoms): 829 to 1,504 s each on 16 vCPUs (AMD EPYC)."]}